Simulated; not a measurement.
{"subject": "Diffusion of one B adatom on W(110)", "series": ["Adatoms on W(110), in which the adatom changes", "B adatoms on metals' bcc (110) faces, in which the substrate's metal changes"], "substrate": "The cell has W₆₄ and one adatom, in 10.95 × 10.95 Å at 109°, and is 22.2 Å high. It was cut from the bcc crystal (a = 3.162 Å in r²SCAN+rVV10), with close-packed rows along x, and its lowest 32 atoms are held. The clean slab was relaxed in each semilocal method, also from one random shake, which found nothing lower by over 0.02 eV. No other reconstruction was tried, whatever the real face does.", "method": {"r²SCAN+rVV10": "Plane-wave PAW in the DFT code, with a cutoff of 450 eV (the middle of a smooth one), 3 × 3 k-points centred on Γ, Gaussian smearing of 0.15 eV extrapolated to zero, and a dipole correction. Sites and saddles were run without spin, unless a test of each found a lower magnetic state. Each site and saddle is converged to 0.03 eV/Å on DFT's own forces, and each saddle's DFT curvature along its path is negative or nearly zero, unless a doubt says otherwise. Forces had an SCF tolerance of 1e-6 eV an atom, which is looser than the default. Each energy had the default, and the program's search for lower electronic states.", "PBEsol": "Converged in the same way at its own lattice constant (-0.2%), with a cutoff of 420 eV. Its points began at r²SCAN+rVV10's, and it had no search of its own for other sites or paths.", "RPBE": "Converged in the same way at its own lattice constant (+1.1%), with a cutoff of 420 eV. Its points began at r²SCAN+rVV10's, and it had no search of its own for other sites or paths.", "search": "The learned potential PET-MAD-S v1.6.0 and then PET-OMat-S v1.0.0, corrected to this case's 11 r²SCAN+rVV10 points, proposed the structures. From 6 unlike places it found 1 site and traced 2 paths between sites. Exchange with the surface's atoms isn't covered. Every energy here is DFT's, but which sites a saddle joins, and the stability of each point in other directions, rest on that corrected potential.", "left_out": "The energies have no zero-point or thermal part, and no spin–orbit coupling. The cell is neutral, and the surface has no defects but those named."}, "known_errors": ["Against 87 measured barriers on flat faces, mostly of metals, r²SCAN+rVV10's median error is 26% (0.08 eV), more often too high than too low, which misses our mark of 20%. Between cases that share an adatom or a substrate and differ by over 0.1 eV, it has the right order in 169 of 186 pairs, with a mean error of 47% of the mean difference. The measurements have errors too, and those of different laboratories sometimes differ severalfold. On the 67 that all three have, the median errors are 25% in r²SCAN+rVV10, 26% in PBEsol and 19% in RPBE.", "Against 26 measured adsorption energies of metal atoms, nearly all on metals, r²SCAN+rVV10's median error is 26% (0.53 eV; always guessing the measured median gives 15%), and it binds too strongly in 21. That misses our mark of 10%.", "A harder search from other starts, begun on another potential, was made for 24 random cases of this sort. It changed none of 31 barriers by over 0.03 eV, and 2 more had a value in only one of the searches. Rearranged structures are only met by chance, and it met one over 0.1 eV below the usual search's lowest in 1 of those cases. In one its lowest site was 1.6 eV (20%) higher.", "In 15 random cases on flat metals, two more layers with a finer k-mesh and more vacuum changed barriers by a mean of 0.01 eV (2% of their mean size) and at most 0.03 eV, and adsorption energies by a mean of 0.04 eV (1% or less of their mean size) and at most 0.14 eV. In 1 case the larger cell gave no barrier. In one more the two cells' lowest sites were unlike structures, 2.8 eV apart.", "In 11 random cases on flat metals, a wider cell changed barriers by a mean of 0.01 eV (3% of their mean size) and at most 0.07 eV, and adsorption energies by a mean of 0.04 eV (1% of their mean size) and at most 0.11 eV. In one more the two cells' lowest sites were unlike structures, 1.1 eV apart."], "meanings": "An adsorption energy is from the clean slab and the free atom, and is negative where the atom binds. A barrier for hopping is the highest saddle on the lowest route that was found from the adatom's lowest site to a copy of it, less that site's energy. A structure counts as rearranged, and not as a site, if an atom of the slab has left its place, or if the adatom lies over 2 Å below where it would touch the slab from above (by covalent radii).", "energies_eV": {"barrier for hopping, in the easiest direction": {"r²SCAN+rVV10": 1.192, "PBEsol": 1.189, "RPBE": 1.122}, "adsorption energy": {"r²SCAN+rVV10": -6.626, "PBEsol": -6.846, "RPBE": -6.089}}, "agreement_between_methods": ["The barrier for hopping spans 0.070 eV among these 3 methods, or 6% of their mean size.", "The adsorption energy spans 0.757 eV among these 3 methods, or 12% of their mean size.", "They agree on the sign of each energy that more than one of them gives."], "rates_per_second": {"about": "At 25, 100, 250 and 400 °C, for crossing one copy of that saddle from the site that its barrier counts from, by transition-state theory with no tunnelling or recrossing. Every method takes r²SCAN+rVV10's prefactors, which treat the adatom alone, on a held slab, as a quantum harmonic oscillator. The prefactors haven't been checked against measurements, and an error of 0.1 eV in a barrier changes a rate 49-fold at 25 °C and 5.6-fold at 400 °C.", "hopping, in the easiest direction": {"prefactor": "8.9e12, 8.7e12, 8.5e12, 8.4e12 (from vibrations of 8.4, 17.1 and 19.0 THz at the site, and 17.6 and 18.7 THz across the saddle)", "r²SCAN+rVV10": "6.3e-8, 6.9e-4, 2.8e1, 1.0e4", "PBEsol": "7.1e-8, 7.6e-4, 3.0e1, 1.1e4", "RPBE": "9.6e-7, 6.1e-3, 1.3e2, 3.3e4", "fastest_over_slowest": "15, 8.8, 4.7, 3.3"}}, "routes_in_r²SCAN+rVV10": {"barrier for hopping, in the easiest direction": "Routes of this height span the whole plane. On the corrected potential one of them has 1 move, of 2.7 Å, and advances by (2.7, 0.0) Å."}, "sites_and_saddles_in_r²SCAN+rVV10": {"lowest site": {"place": "a long bridge (the lattice's own site)", "nearest_neighbours_A": "2 W at 2.09, 2 W at 2.44", "height_over_the_clean_slab's_outermost_atom_A": 1.23, "most_displaced_atom_of_the_slab": "W, by 0.12 Å", "adatom's_Bader_charge_e": -0.81, "adatom's_Hirshfeld_moment_muB": 0.0, "change_in_the_work_function_eV": 0.1, "atoms_around_the_adatom_A": "B 0.00 0.00 0.00; W -0.98 -1.38 -1.23; W 0.98 1.38 -1.23; W 1.76 -1.25 -1.14; W -1.76 1.25 -1.14; W 0.00 0.00 -3.40; W 3.69 1.29 -1.23; W -0.01 3.91 -1.23; W 0.01 -3.91 -1.23; W -3.69 -1.29 -1.23"}, "saddle of the hop": {"energy_over_the_lowest_site_eV": 1.192, "place": "a short bridge", "nearest_neighbours_A": "2 W at 2.06", "height_over_the_clean_slab's_outermost_atom_A": 1.46, "most_displaced_atom_of_the_slab": "W, by 0.11 Å", "adatom's_Bader_charge_e": -0.6, "adatom's_Hirshfeld_moment_muB": 0.0, "change_in_the_work_function_eV": 0.11, "adatom's_rough_share_of_the_motion_along_the_path": 0.96, "atoms_around_the_adatom_A": "B 0.00 0.00 0.00; W -0.47 1.40 -1.44; W 0.47 -1.40 -1.44; W -2.25 -1.26 -1.42; W 2.25 1.26 -1.42; W -3.20 1.31 -1.45; W 3.20 -1.31 -1.45; W -1.37 -0.02 -3.62; W 1.37 0.02 -3.62"}}, "clean_surface": {"work_function_eV": {"r²SCAN+rVV10": 4.98, "PBEsol": 4.91, "RPBE": 4.67}, "top_layer's_d_band_centre_from_the_Fermi_level_eV": {"r²SCAN+rVV10": {"W": 0.0}}}, "free_atom": {"moment_muB": {"r²SCAN+rVV10": 1.0, "PBEsol": 1.0, "RPBE": 1.0}}, "run_times": ["r²SCAN+rVV10 relaxation of a bulk metal in the DFT code (1 atoms): 9 s on 8 vCPUs (AMD EPYC).", "r²SCAN+rVV10 relaxation of a clean slab (64 atoms): 432 s on 16 vCPUs (AMD EPYC).", "search for sites and paths on the learned potential PET-MAD-S v1.6.0 (65 atoms): 64 s on 8 vCPUs (Intel Xeon).", "r²SCAN+rVV10 single points that steer the search in the DFT code, 2 runs (65 atoms): 38 to 331 s each on 16 vCPUs (AMD EPYC, Intel Xeon).", "search for sites and paths on the learned potential PET-OMat-S v1.0.0, corrected to the DFT points so far, 2 runs (65 atoms): 132 to 135 s each on 8 vCPUs (AMD EPYC).", "r²SCAN+rVV10 points that settle a minimum, and its search for lower states, in the DFT code (65 atoms): 885 s on 16 vCPUs (AMD EPYC).", "r²SCAN+rVV10 points that settle a saddle, and its search for lower states, in the DFT code (65 atoms): 566 s on 16 vCPUs (AMD EPYC).", "r²SCAN+rVV10 single point of a clean slab, with the search for lower states, in the DFT code (64 atoms): 322 s on 16 vCPUs (AMD EPYC).", "r²SCAN+rVV10 states of a free atom in the DFT code (1 atoms): 117 s on 8 vCPUs (AMD EPYC).", "r²SCAN+rVV10 single points for the adatom's vibrations in the DFT code, 2 runs (65 atoms): 202 to 253 s each on 16 vCPUs (AMD EPYC).", "PBEsol relaxation of a bulk metal in the DFT code (1 atoms): 8 s on 8 vCPUs (AMD EPYC).", "PBEsol relaxation of a clean slab, 2 runs (64 atoms): 22 to 196 s each on 16 vCPUs (AMD EPYC).", "PBEsol single point of a clean slab, with the search for lower states, in the DFT code (64 atoms): 198 s on 16 vCPUs (AMD EPYC).", "PBEsol states of a free atom in the DFT code (1 atoms): 43 s on 8 vCPUs (AMD EPYC).", "PBEsol points that settle a minimum, and its search for lower states, in the DFT code (65 atoms): 267 s on 16 vCPUs (AMD EPYC).", "PBEsol points that settle a saddle, and its search for lower states, in the DFT code (65 atoms): 247 s on 16 vCPUs (AMD EPYC).", "RPBE relaxation of a bulk metal in the DFT code (1 atoms): 7 s on 8 vCPUs (AMD EPYC).", "RPBE relaxation of a clean slab, 2 runs (64 atoms): 18 to 209 s each on 16 vCPUs (AMD EPYC).", "RPBE single point of a clean slab, with the search for lower states, in the DFT code (64 atoms): 231 s on 16 vCPUs (AMD EPYC).", "RPBE states of a free atom in the DFT code (1 atoms): 189 s on 8 vCPUs (Intel Xeon).", "RPBE points that settle a minimum, and its search for lower states, in the DFT code (65 atoms): 266 s on 16 vCPUs (AMD EPYC).", "RPBE points that settle a saddle, and its search for lower states, in the DFT code (65 atoms): 249 s on 16 vCPUs (AMD EPYC)."]}